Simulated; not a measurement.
{"formula": "Bi2W2O9", "space_group": "Pbcn", "property": "point defect", "of": {"defect": "F on O's site", "site": ["O", "8d", 0.2498, 0.012, 0.4141]}, "method": {"name": "r²SCAN supercell at one k-point, searched from several starting structures in PBEsol, relaxed in VASP, given its energies by single points in our DFT code, corrected for its size, and set against HSE06's band edges", "program": "VASP 6.6.1 for the supercells' structures, with our DFT code for their energies, our DFT code for the band edges and the permittivity, and pydefect 0.10.1 for the correction", "known_error": "Twenty donors' levels were 0.15 eV from measured ones on average, but the seven deeper than 0.1 eV were 0.4 off and the worst 1.4; formation energies were 0.5 eV off for Schottky and Frenkel pairs, nearly all in halides, and a like calculation of neutral oxygen vacancies was 0.8 eV off. All those tests but the oxygen vacancies' had VASP's energies for the supercells, and not our DFT code's. The cells weren't relaxed again in our DFT code, which would usually change the energies only slightly."}, "notes": ["Only the nearest neighbours are listed, so longer bonds may be left out. In such a compound of Bi and W, HSE06's gap may be too wide as well as too narrow, and the levels' depths err with it. The edges' error also passes into the formation energies of charged states, and of those with a shallow or localised carrier."], "caution": "Some of these results are doubtful; see the notes after them.", "values": {"host_band_gap_eV": 3.57, "stable_charges": [1], "further_charges_may_be_stable": true, "transition_levels": [], "formation_energy_with_fermi_level_at_valence_band_top_eV": {"+1": -2.5}, "formation_energy_with_fermi_level_in_mid_gap_eV": -0.72, "growth_for_these_energies": {"favours_the_defect": "most", "chemical_potentials_from_elements_at_0_K_eV": {"F": -3.48, "O": -2.46}, "in_equilibrium_with": ["elemental Bi", "solid BiF₃ from the Materials Project", "solid W₉O₂₆ (structure by analogy)"]}}, "structure": {"cell": {"a": 23.836, "b": 5.436, "c": 5.458}, "sites": [["Bi", "8d", 0.1963, 0.2282, 0.1342], ["W", "8d", 0.0764, 0.2543, 0.6666], ["O", "4c", 0, 0.6911, 0.25], ["O", "8d", 0.0655, 0.0424, 0.4254], ["O", "8d", 0.0879, 0.4694, 0.9937], ["O", "8d", 0.1515, 0.1809, 0.7268], ["O", "8d", 0.2498, 0.012, 0.4141]], "relaxed_in": "r²SCAN", "starting_structure": "a measured one from the Crystallography Open Database"}, "ground_state": {"method": "r²SCAN", "program": "our DFT code", "energy_above_hull_meV_per_atom": 0, "magnetic_order": "none"}, "notes_on_the_results": {"notes": ["Charges from +1 to −1 were calculated, in a supercell of 208 atoms whose images lie 10.9 Å apart. There, at one mean-value k-point, away from Γ, VASP relaxed 13 defect structures with PBEsol, and then, with r²SCAN, the best at each charge that the defect held. A relaxation stops, often at its first step in the second functional, once it is predicted to gain under 4 meV more in the first or 8 meV in the second, and that gain is counted. One that runs out of steps may have up to 50 meV left. The size correction (after Kumagai and Oba) uses a static permittivity of 31 to 56 by axis. Of three sites it is on the one that is lowest at a charge of +1, by 0.23 and 0.31 eV in PBEsol. Its other charges were started only there, and on another site its levels may differ. Of the nine sites that O has, only three were calculated.", "Aligned by the mean electrostatic potential, HSE06's valence-band top lies 0.51 eV below r²SCAN's, and its conduction-band bottom 0.33 eV above r²SCAN's, whose gap is 2.73 eV with the supercell's settings. These values leave out spin–orbit coupling, which narrows the ground state's gap by 0.09 eV. Unless it is said below, a deep level stays put while those edges move, so its depth changes by that edge's shift.", "The formation energies and levels are from single points in our DFT code with r²SCAN, at the same k-point, on the structures that VASP relaxed: the perfect cell's and the defect's at charges of +1 and −1. The elements' energies are our DFT code's too, as the chemical potentials are. The structures, the spins and the orbitals that decide which states count are VASP's. So are r²SCAN's own gap and band edges above.", "At a charge of −1 the electron has a wide orbital made of the band's own states, so that electron's energy is counted from the conduction-band bottom, and moves with it from r²SCAN to HSE06.", "At a charge of +1, it has 4 Bi at 2.31 to 2.63 Å and 5 O at 2.65 to 2.74 Å, where O had 4 Bi at 2.18 to 2.52 Å and 5 O at 2.72 to 2.76 Å. At a charge of −1, it has 4 Bi at 2.29 to 2.68 Å and 5 O at 2.66 to 2.74 Å, where O had 4 Bi at 2.18 to 2.52 Å and 5 O at 2.72 to 2.76 Å.", "At a charge of −1 the extra electrons spread widely from each of the search's usual starting structures that settled in PBEsol, whose conduction band lies too low. So four distorted starting structures were relaxed again at a k-point where that band lies 0.24 eV higher. None gave a settled structure with those electrons localised in the gap. A DX centre isn't ruled out.", "At a charge of −1, but for the move of the conduction-band bottom to HSE06's, electrons are bound hardly more deeply than in the perfect crystal, if at all, and may lie on the host. So that charge isn't counted. Whether a charge more negative than +1 is stable isn't known, since that turns on an energy that this method can't give.", "These numbers aren't settled, and are only for information. With the Fermi level at the valence-band top, the formation energy came out at 4.29 eV at a charge of −1. Counted from the valence-band top, the runs put the level (+1/−1) at 3.40 eV.", "F₂ and O₂ are taken as no richer than at 1000 K and 1 bar, and all else is at 0 K. With the Fermi level less than 2.50 eV above the valence-band top its energy is below zero, so it would form until it had pushed the Fermi level back.", "The remaining notes are on the crystal's structure and ground state.", "The crystal's relaxation began in space group Pna2_1 with 52 atoms in the primitive cell, and ended within 0.03 Å of the higher symmetry of space group Pbcn.", "Without spin–orbit coupling, a wide gap in r²SCAN of an oxide of Bi is typically within about 10% of the measured edge of absorption."]}, "run_times": {"this_property": ["Our DFT code, r²SCAN single point, 4 runs: from 45 s (52 atoms, 18 k-points) to 4.0 min (208 atoms, 1 k-point) on 4 vCPUs, summing to 11 min.", "Our DFT code, r²SCAN single point (52 atoms, 50 k-points): 35 s on 16 vCPUs (AMD EPYC).", "Our DFT code, HSE06 single point with band energies (52 atoms, 18 k-points, bands at 4 k-points): 6.8 min on 32 vCPUs (AMD EPYC).", "Our DFT code, r²SCAN single point with band energies (52 atoms, 30 k-points, bands at 4 k-points): 36 s on 16 vCPUs (AMD EPYC).", "Our DFT code, r²SCAN DFPT Γ-point phonons, permittivity and Born charges with their ground state (52 atoms, 24 k-points, further k-points of its own for the field's response): 12 min on 16 vCPUs (AMD EPYC).", "pydefect, finite-size charge corrections, 15 runs: 2 to 5 s each on 4 vCPUs, summing to 58 s.", "Its runs, timed or not, include those on the perfect crystal, and any on an element, but not those behind its hull of competing phases."]}}